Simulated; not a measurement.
{"formula": "BaMn(PO4)ClF", "space_group": "P2_1/c", "property": "magnetic ground state among collinear orders", "method": {"name": "r²SCAN+U (U = 1.7 eV on Mn)", "program": "dft", "known_error": "On oxides and halides with a U in our tests, it told rightly whether a magnet has a net moment or is an antiferromagnet in 158 of 184, missed measured ordered moments by 0.3 μB on average, and gave an order to 10 of 11 that really have none. Its competing phases and elements may have used one too. Put on one zero, their energies agreed within 0.13 meV per atom in nine of ten, but about one magnetic run in fifty ended in another state."}, "notes": ["The moments are spins alone, and a site's is that within a sphere whose radius is about 0.4 of its atom's shortest bond.", "In our tests on oxides, the gap in r²SCAN with a U missed measured ones by 0.5 eV on average, and was about as often too wide as too narrow."], "caution": "Some of these results are doubtful; see the notes after them.", "structure": {"cell": {"a": 7.305, "b": 8.597, "c": 8.937, "beta": 107.42}, "sites": [["Ba", "4e", 0.0423, 0.2301, 0.3847], ["Mn", "4e", 0.3878, 0.0013, 0.7256], ["P", "4e", 0.4486, 0.7485, 0.9884], ["O", "4e", 0.3153, 0.6544, 0.3555], ["O", "4e", 0.3181, 0.6534, 0.0606], ["O", "4e", 0.4113, 0.1507, 0.8871], ["O", "4e", 0.4171, 0.1454, 0.5717], ["Cl", "4e", 0.2321, 0.0332, 0.1724], ["F", "4e", 0.0936, 0.0697, 0.6555]], "relaxed_in": "r²SCAN+U (U = 1.7 eV on Mn)", "starting_structure": "a calculated one from the Materials Project"}, "values": {"magnetic_order": "antiferromagnetic", "kind_of_order_is_decided_in_this_method": true, "net_moment_μB_per_formula_unit": 0.0, "site_moments_μB": {"Mn": [3.33, -3.33], "Cl": [0.04, -0.04], "F": [0.06, -0.06]}, "list_of_orders": [{"order": "the ground state's order (spins opposed in all of the Mn–Mn pairs at 4.57 Å, all at 4.68 Å and all at 5.89 Å)", "energy_meV_per_magnetic_atom": -1.4}, {"order": "spins opposed in all of the Mn–Mn pairs at 4.57 Å, all at 4.68 Å and none at 5.89 Å", "energy_meV_per_magnetic_atom": -1.3}, {"order": "spins opposed in none of the Mn–Mn pairs at 4.57 Å, none at 4.68 Å and all at 5.89 Å", "energy_meV_per_magnetic_atom": -0.2}, {"order": "parallel spins", "energy_meV_per_magnetic_atom": 0}]}, "ground_state": {"method": "r²SCAN+U", "program": "dft", "energy_above_hull_meV_per_atom": 0}, "notes_on_the_results": {"notes": ["By their coarse meshes of k-points, the list's energies can be several meV off.", "Spins are opposed in all of the Mn–Mn pairs at 4.57 Å and in all at 4.68 Å. The spins form alternating (011) layers, 2.7 to 3.3 Å apart.", "This is the lowest state found from 13 collinear starts. The list's distances and energies, per Mn, are from rougher runs with fewer k-points, on the structure relaxed from parallel spins. With the full k-points, and relaxed only where that promised a gain, this state lies 1.4 meV per Mn below parallel spins. Relaxing this order promised next to no gain, so its structure is the one to which the parallel start relaxed. The list leaves out further states, from +1.1 up.", "The electrons with a U may settle in several states, and this is the lowest that a search found in this cell."]}}